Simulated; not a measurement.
{"formula": "Na3GaB4O9", "space_group": "P2_1/m", "property": "orbital make-up of the electronic states", "method": {"name": "r²SCAN, with Löwdin's projections of the states", "program": "our DFT code", "known_error": "In our tests on 61 crystals, our DFT code and VASP agreed within 0.05 eV on a centre and 1 point on a share nine times in ten, but another choice of orbitals often changes a share by 10 to 60% of itself, and typically moves a centre by 0.1 eV, or by 0.3 for an early metal's d and 0.7 for a metal's p."}, "notes": ["Our DFT code projects the states on free atoms' orbitals, made orthogonal by Löwdin's method, and our own script averages over energy, so counts and shares are approximate.", "A shell's centre is the mean energy of the middle 80% of its filled states, over all its element's atoms, and its marks are the means around their 10% and 90% points. Its count includes its share of the bonds, so a formally empty shell has one too.", "What a shell has below the lowest energy that is counted, as in the 2s bands of N, O and F, is left out, so its count can be short.", "Energies are from the valence-band top, and states are counted down to −12 eV, or −17 for Ga 4s. A shell may have gaps between its marks, so its centre is a mean and needn't be a level. Weight in a distant band can pull a mark far out, and the centre too.", "The shares of the highest filled and the lowest empty state are means over any states that are degenerate with them. Those within 0.3 eV can differ, since a flatter band nearby can outweigh that state.", "The remaining notes are on the crystal's structure and ground state.", "The gap in r²SCAN is typically 20 to 30% too narrow, by our tests."], "caution": "Some of these results are doubtful; see the notes after them.", "structure": {"cell": {"a": 6.216, "b": 8.688, "c": 6.794, "beta": 99.28}, "sites": [["Na", "2e", 0.0767, 0.25, 0.0045], ["Na", "4f", 0.2477, 0.5332, 0.3231], ["Ga", "2e", 0.2925, 0.25, 0.6343], ["B", "2e", 0.484, 0.25, 0.2798], ["B", "2e", 0.6229, 0.25, 0.9719], ["B", "4f", 0.2541, 0.5446, 0.7804], ["O", "2e", 0.2824, 0.25, 0.3635], ["O", "2e", 0.4335, 0.25, 0.0656], ["O", "2e", 0.576, 0.25, 0.7586], ["O", "4f", 0.137, 0.0867, 0.72], ["O", "4f", 0.2346, 0.6106, 0.9602], ["O", "4f", 0.3839, 0.6081, 0.6553]], "relaxed_in": "r²SCAN", "starting_structure": "a measured one from the Crystallography Open Database"}, "values": {"filled_shells": {"Ga 4s": {"electrons_per_atom": 0.5, "centre_eV": -5.98, "lower_mark_eV": -7.9, "upper_mark_eV": -3.3}, "Ga 4p": {"electrons_per_atom": 0.8, "centre_eV": -3.69, "lower_mark_eV": -6.3, "upper_mark_eV": -1.6}, "B 2p": {"electrons_per_atom": 1.1, "centre_eV": -4.83, "lower_mark_eV": -6.8, "upper_mark_eV": -2.3}, "O 2p": {"electrons_per_atom": 5.0, "centre_eV": -2.73, "lower_mark_eV": -6.6, "upper_mark_eV": -0.6}}, "shares_within_0.3_eV_of_the_valence_band_top_percent": {"O 2p": 98, "B 2p": 1, "the rest": 1}, "shares_within_0.3_eV_of_the_conduction_band_bottom_percent": {"Ga 4s": 12, "O 2p": 7, "B 2p": 2, "Ga 4p": 1, "the rest": 77}, "shares_of_the_highest_filled_state_percent": {"O 2p": 99, "the rest": 1}, "shares_of_the_lowest_empty_state_percent": {"Ga 4s": 11, "O 2p": 5, "B 2p": 1, "Ga 4p": 1, "the rest": 82}}, "ground_state": {"method": "r²SCAN", "program": "our DFT code", "energy_above_hull_meV_per_atom": 0, "magnetic_order": "none"}, "notes_on_the_results": {"notes": ["The rest of the states lies in shells that aren't named, such as most elements' outer s, or in no orbital, as between the atoms. At the conduction-band bottom it is so large that the named shells are a poor description. Most metals' empty p shells aren't projected on, so their neighbours' counts and shares take in part of that weight."]}, "run_times": {"this_property": ["Our DFT code, r²SCAN single point with density of states (34 atoms, 48 k-points, 567-point k-mesh for the density of states): 54 s on 16 vCPUs (AMD EPYC)."]}}